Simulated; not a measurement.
{"formula": "UO", "space_group": "Fm-3m", "property": "relaxed structure and ground state", "method": {"name": "PBE+D3", "program": "dft", "in_general": "The crystal is relaxed with density functional theory in a plane-wave PAW code, using PBE+D3, with spin. That is PBE, a GGA functional, with the D3(BJ) correction for dispersion forces. DFT starts from a learned potential's guess (PET-MAD or PET-OMat) where that lies near the starting structure, and from the starting structure too where the guess goes far. A few collinear magnetic orders are tried wherever a moment survives, and the relaxation keeps the starting symmetry unless such an order lowers it. All this is at 0 K, for perfectly ordered crystals, without zero-point energy, spin–orbit coupling or a Hubbard U.", "caveats": ["The moments on uranium are the spins alone, without the orbital moment, which opposes the spin and is usually as large or larger. The real moments on uranium, and their order, may be quite different, and in many such metals they vanish.", "Spin–orbit coupling, which is left out, splits the 5f bands of uranium, and DFT can miss strong correlation in them, so the real states at the Fermi level may be quite different.", "The ground state's runs didn't search the filling of the open d or f shell, so a state of lower energy, perhaps with a gap, may have been missed.", "Rock-salt UO is known only with some C or N in place of O. This is the ideal pure compound."]}, "notes": ["The moments on uranium are the spins alone, without the orbital moment, which opposes the spin and is usually as large or larger. The real moments on uranium, and their order, may be quite different, and in many such metals they vanish.", "Uranium has no stable isotope, so this crystal is radioactive."], "caution": "Some of these results are doubtful; see the notes after them.", "structure": {"cell": {"a": 4.824}, "sites": [["U", "4a", 0, 0, 0], ["O", "4b", 0.5, 0.5, 0.5]], "relaxed_in": "PBE+D3", "starting_structure": "a calculated one from the Materials Project", "before_relaxation": {"space_group": "Fm-3m", "cell": {"a": 4.863}, "sites": [["U", "4a", 0, 0, 0], ["O", "4b", 0.5, 0.5, 0.5]]}}, "values": {"volume_Å3_per_atom": 14.03, "density_g_per_cm3": 15.03, "formation_energy_eV_per_atom": -2.221, "band_gap_eV": 0.0, "magnetic_order": "ferromagnetic", "net_spin_moment_μB_per_formula_unit": 1.89, "largest_atomic_spin_moment_μB": 1.48}, "notes_on_the_results": {"notes": ["Relaxed UO: space group Fm-3m, 2 atoms in the primitive cell, 14.03 Å³ per atom, 15.03 g/cm³", "Neighbours: U has 6 O at 2.41 Å [UO₆ octahedron]. O has 6 U at 2.41 Å. The shortest U–U distance is 3.41 Å.", "Formation energy: −2.221 eV per atom, from α-U (space group Cmcm) and O₂ molecules.", "Magnetism: undecided, since the lowest states are too close to rank with confidence. One has opposed spins and no net moment, and the results here are for another, which is ferromagnetic, with a net moment of 1.89 μB per formula unit (μ₀M = 0.787 T). The pairs that O bridges at over 140° are U–O–U at 4.82 Å (180°). The moments within atomic spheres, whose radii are about 0.4 of each atom's shortest bond and so grow with it, are U 1.48, O −0.04 μB.", "This is the lowest state found from 15 collinear starts. On the structure relaxed from parallel spins, rougher runs with fewer k-points give the states these energies in meV per U, by the share of U–U pairs that are opposed: parallel, 0; 1/4 at 3.41 Å and half at 4.82 Å, +37; 1/3 at 3.41 Å and 1/3 at 4.82 Å, +50; half at 3.41 Å and all at 4.82 Å, +51. With each relaxed and with the full k-points, the best other state lies 1.2 meV per U higher. The list leaves out further states, from +93 up.", "Band gap (PBE+D3): none, so it is a metal. The density of states at the Fermi level, averaged over about 0.1 eV, is 1.95 per eV per atom. Its spin polarisation is 73%, in favour of the majority spin. Spin–orbit coupling, which is left out, splits the 5f bands of uranium, and DFT can miss strong correlation in them, so the real states at the Fermi level may be quite different."]}, "run_times": {"this_calculation": ["The learned potential PET-OMat, first guess at the structure, which DFT may not use (2 atoms): 12 s on 4 vCPUs (AMD EPYC).", "PBE+D3 single point, 20 runs: from 1 s (2 atoms, 9×9×9 k-mesh, light settings) to 10 s (8 atoms, 256 k-points, spin-polarised, light settings) on 4 vCPUs, summing to 69 s.", "PBE+D3 single point (8 atoms, 2,000 k-points, spin-polarised): 27 s on 16 vCPUs (Intel Xeon).", "PBE+D3 relaxation, 5 runs (spin-polarised): from 10 s (4 atoms, 864 k-points, 2 steps) to 65 s (4 atoms, 864 k-points, 9 steps) on 4 vCPUs, summing to 2.0 min.", "PBE+D3 relaxation, 3 runs (spin-polarised): from 16 s (8 atoms, 432 k-points, 2 steps) to 40 s (8 atoms, 432 k-points, 8 steps) on 16 vCPUs (Intel Xeon), summing to 91 s.", "PBE+D3 single point with band energies (2 atoms, 20×20×20 k-mesh, bands at 232 k-points, spin-polarised): 11 s on 4 vCPUs (Intel Xeon).", "s-dftd3, D3 dispersion energies at several volumes (2 atoms): 1 s on 4 vCPUs (AMD EPYC).", "Together these used 46 vCPU-minutes."]}}